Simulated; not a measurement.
{"formula": "WCo10B3", "space_group": "Fm-3m", "property": "electric field gradients and quadrupole couplings", "method": {"name": "r²SCAN", "program": "dft", "known_error": "In our tests on 74 crystals, none a known magnet or with a U, 83 quadrupole couplings lay typically 10% from the measured ones, but small ones can be far off, and in four salts with nearly degenerate d orbitals Fe's Mössbauer splittings were mostly 1.6 to 3 times too large."}, "notes": ["The gradients are for atoms at rest. Vzz is the tensor's principal value of largest size. A coupling is the size of eQVzz/h, for the isotope's tabulated quadrupole moment Q (Stone, IAEA, INDC(NDS)-0833, 2021). A site's number counts its element's sites in the structure's order.", "Spin–orbit coupling is left out, which can move the gradients at and beside W. In our tests it moved some heavy elements' by next to nothing, and Bi's in Bi₂Se₃ by over half.", "The gradients are those of the magnetic state, whose order, uneven filling of the orbitals or slight distortion can give a site a gradient or an asymmetry that the structure's symmetry forbids. Where it makes a site's atoms differ, the largest is given. An NQR line leaves out the hyperfine field of that order, which would split it.", "The remaining notes are on the crystal's structure and ground state.", "r²SCAN puts the magnetic metals Cr, Fe and Co too low in energy beside many of their compounds, so one that has been made can seem unstable, most of all where that element is among its competing phases.", "r²SCAN can give a metal moments that are too large, or that the real one lacks, and can choose the wrong order."], "caution": "Some of these results are doubtful; see the notes after them.", "values": {"sites": {"W": {"Vzz_1e21_V_per_m2": 0.0}, "Co1": {"Vzz_1e21_V_per_m2": 4.0, "asymmetry": 0.0, "isotope": "59Co", "quadrupole_coupling_size_MHz": 40.6, "highest_NQR_line_MHz": 8.7}, "Co2": {"Vzz_1e21_V_per_m2": 6.49, "asymmetry": 0.28, "isotope": "59Co", "quadrupole_coupling_size_MHz": 65.9, "highest_NQR_line_MHz": 14.0}, "B": {"Vzz_1e21_V_per_m2": 0.19, "asymmetry": 0.0, "Vzz_axis": "along ⟨100⟩", "isotope": "11B", "quadrupole_coupling_size_MHz": 0.184, "highest_NQR_line_MHz": 0.092}}}, "structure": {"cell": {"a": 10.36}, "sites": [["W", "8c", 0.25, 0.25, 0.25], ["Co", "32f", 0.3823, 0.3823, 0.3823], ["Co", "48h", 0, 0.1707, 0.1707], ["B", "24e", 0.2741, 0, 0]], "relaxed_in": "r²SCAN", "starting_structure": "a calculated one from the Alexandria database"}, "ground_state": {"method": "r²SCAN", "program": "dft", "energy_above_hull_meV_per_atom": 57, "magnetic_order": "ferromagnetic"}, "notes_on_the_results": {"notes": ["Among the atoms of B, Vzz lies along 3 different directions.", "By Löwdin's projections, B's p orbital along the axis of Vzz holds 0.99 electrons, and the two across it 1.00 each on average. These counts move charge from anions to cations, so they compare only between sites with like neighbours, and to about 0.03 electron. In our tests an imbalance of under 0.2 electron followed the gradient poorly.", "At Co1 and Co2, a coarser mesh of k-points may change the gradient by up to a quarter, or by 0.04 × 10²¹ V/m² where it is small."]}, "run_times": {"this_property": ["r²SCAN single point with electric field gradients, 2 runs (28 atoms, spin-polarised): 37 s (7×7×7 k-mesh) and 44 s (6×6×6 k-mesh) on 16 vCPUs (Intel Xeon).", "r²SCAN single point (28 atoms, 7×7×7 k-mesh, spin-polarised): 54 s on 16 vCPUs (Intel Xeon).", "Together these used 36 vCPU-minutes."]}}